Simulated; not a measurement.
{"film": "amorphous SiOCN with 11% H", "gas": "HF", "bond": "Si–C", "reaction": "Si–C + HF → Si–F + H–C", "method": "Plane-wave PAW DFT in VASP 6.6.1, at Γ, in fixed periodic cells with one molecule and no spin. The learned potential PET-MAD, with D3(BJ), proposed paths from each bond's roomiest sides, chose the bonds that DFT repeats, and chose the optimiser's steps. r²SCAN+rVV10 converged every minimum and saddle on its own forces at 400 eV, and relaxed down both sides of each saddle. Vibrations, and the energies that an outcome or a doubt quotes, are also at those settings. The other energies are single points at those structures, at 600 eV and with harder PAW datasets for most non-metals, in r²SCAN+rVV10, r²SCAN, rev-vdW-DF2 and PBE0-D3(BJ), of which the last three may prefer other structures. The top and the products were also tried as a triplet and with opposed spins, in r²SCAN+rVV10.", "cells": "The film is modelled by 5 periodic cells, with no surface, which were chosen from 12 for a low energy and a wide gap. Each was built from chosen groups, with no dangling bond, by Wooten, Winer and Weaire's bond switching on our own rough springs, at a chosen 2.25 g/cm³, so its chemistry is assumed, and a deposited film has more defects. The learned potential PET-MAD-S 1.6 then relaxed each, with or without a brief anneal, and kept whichever of 40 or more local disturbances lowered it, and r²SCAN+rVV10 relaxed it to zero stress. This record uses 3 of them, with their atoms relaxed again in VASP.", "atoms_in_a_cell": {"Si": 40, "O": 40, "N": 18, "C": 10, "H": 14}, "check_against_measurements": "These reactions missed our check against the literature, which is thin, and covers only H₂O and H₂ at Si–O, Ge–O, Si–Si and Si–N. With zero-point energies, r²SCAN+rVV10's lowest energies of reaction were 0.5 to 1.6 eV under four measured enthalpies, in silica, a sodium silicate and amorphous silicon, with one sign right. That mean error of 1.1 eV, or 530% of their size, misses both our first mark of 35% and the looser 0.3 eV that replaced it. Looking afterwards, we found each measured value between our lowest and typical ones, so these quickly made cells' most strained bonds are probably weaker than those that such measurements see. Only two of three measured orders were right, as H₂ came out harder to free from silicon than from its nitride. Two barriers met their mark of 25% on average, which says little: H₂'s release from silicon was 36% too high, and SiO₂'s typical barrier for H₂O matched a value that a model only extrapolates from the growth of cracks.", "known_errors": "In 14 such reactions of small molecules, all four functionals put the top too low against CCSD(T), by 0.16 to 0.23 eV on average (12 to 18%). So their agreement doesn't bound the error, and a rate may be 10³ to 10⁴ times too high at 25 °C, though tunnelling would raise the true one. Their energies of reaction were 0.03 to 0.05 eV off (4 to 8%). At 26 bonds in films, none of them a sulphide or selenide, our second DFT code agreed in r²SCAN+rVV10 to about 0.01 eV (1 to 2%). So did a 2×2×2 mesh, but for In₂O₃ and silicon's Si–Si, where it was 0.05 to 0.08 eV higher (3 to 13%). The search can miss the molecule's lowest pose near a bond, which leaves a barrier too low. The rest is by the learned potential. In a cell twice as wide, tops moved by 0.05 eV on average (3%) and products by 0.08 eV (13%), mostly down. The choice of random bonds leaves a typical value unsure by about 0.2 eV (11% of a top, and 27% of an energy of reaction), and a lowest value depends on these cells' few most strained bonds. In eight cases of silicon's compounds with no metal, a search with twice the effort moved no lowest or median top or energy of reaction by over 0.07 eV (7% of their mean size).", "definitions": "The molecule H–Y splits across one of the film's bonds M–X, to give M–Y and X–H. Here M is Si, X is C, and Y is the molecule's F. Energies over the free gas include the strain of making room in a cell of fixed volume, which a surface would spare, and which can outweigh the bonds' own energies in a dense film or for a large molecule. The molecule reacts alone, inside the film. A second molecule, a surface, a charge or a radical can lower the barrier greatly. Other reactions, as where H goes to an atom that isn't bonded to M, weren't searched, and may be easier or end lower. These products too may lie lower once they have moved further apart. The top is the path's highest saddle, and the barrier counts from the lowest minimum found before it, which is usually the intact molecule near the bond or bound to M. Its way through the film to that minimum isn't included, and may be the slower step. The potential also proposed other forms of the molecule and of the products near the path's two ends, and the ways between those and the path weren't followed. The energy of reaction is that of the products' lowest form found. Where the film relaxed lower once the gas was taken away, energies count from that. Rates are for one bond, by harmonic transition-state theory, with no tunnelling or back reaction. Only the molecule, M, X and X's own H vibrate, none more softly than 60 cm⁻¹. A prefactor goes with the barrier as given, and so holds the zero-point term. The rate at 1 bar is the rate once there times the chance that a molecule is there, in equilibrium with an ideal gas, and free energies have each gas at 1 bar. The film needn't last at these temperatures.", "search": "The cells have 90 such bonds. The potential searched 24 at random, and 24 more whose tops or products were their cell's lowest in a quicker look at the rest. At the random ones it found a saddle at 17, no path at 3, the molecule splitting at another bond first at 2 and products that didn't last at 2. Those counts aren't DFT's. At each bond with a barrier the potential then tried eight more poses of the intact molecule, and any in which the film had moved far or settled was passed over. DFT relaxed the lowest if it looked likely to add at least 0.08 eV and a tenth to the barrier, beyond any lasting change of the film at the path's start. ", "summary_eV": {"the lowest top over the free gas": {"r²SCAN+rVV10": 0.51, "r²SCAN": 0.66, "rev-vdW-DF2": 0.72, "PBE0-D3(BJ)": 0.63}, "the barrier at the bond with the lowest top": {"r²SCAN+rVV10": 1.29, "r²SCAN": 1.29, "rev-vdW-DF2": 1.44, "PBE0-D3(BJ)": 1.33}, "the lowest energy of reaction": {"r²SCAN+rVV10": -3.55, "r²SCAN": -3.43, "rev-vdW-DF2": -2.94, "PBE0-D3(BJ)": -3.56}, "a typical top over the free gas": {"r²SCAN+rVV10": 1.43, "r²SCAN": 1.61, "rev-vdW-DF2": 1.48, "PBE0-D3(BJ)": 1.65, "note": "It's over 3 bonds."}, "a typical barrier": {"r²SCAN+rVV10": 1.54, "r²SCAN": 1.55, "rev-vdW-DF2": 1.46, "PBE0-D3(BJ)": 1.63, "note": "It's over 3 bonds."}, "a typical energy of reaction": {"r²SCAN+rVV10": -0.66, "r²SCAN": -0.49, "rev-vdW-DF2": -0.45, "PBE0-D3(BJ)": -0.47, "note": "It's over 3 bonds."}}, "methods_agree_on": {"the sign of the lowest energy of reaction": true, "the sign of a typical energy of reaction": true, "the order of the bonds' tops": false, "the order of their energies of reaction": true}, "bonds": [{"cell": 2, "atoms_M_and_X": [5, 108], "chosen_for": "being typical", "outcome": "The path has one saddle.", "over_the_free_gas_and_the_bare_film_eV": {"before the top": {"r²SCAN+rVV10": -0.43, "r²SCAN": -0.26, "rev-vdW-DF2": -0.31, "PBE0-D3(BJ)": -0.3}, "top": {"r²SCAN+rVV10": 1.47, "r²SCAN": 1.64, "rev-vdW-DF2": 1.55, "PBE0-D3(BJ)": 1.68}, "products": {"r²SCAN+rVV10": -0.47, "r²SCAN": -0.32, "rev-vdW-DF2": -0.14, "PBE0-D3(BJ)": -0.36}}, "barrier_eV": {"r²SCAN+rVV10": 1.9, "r²SCAN": 1.91, "rev-vdW-DF2": 1.87, "PBE0-D3(BJ)": 1.98}, "r²SCAN+rVV10": {"zero-point_energies_to_add_eV": {"before the top": 0.08, "top": -0.04, "products": 0.16}, "top's_imaginary_wavenumber_with_the_rest_of_the_film_held_per_cm": 613, "bare_film": {"M's_neighbours_Å": "O 1.61, O 1.63, N 1.77, C 1.88", "X's_neighbours_Å": "H 1.10, H 1.10, Si 1.87, Si 1.88", "angles_at_X_from_M_degrees": [106, 106, 129], "distances_Å": {"M–X": 1.88}, "Bader_charges": {"M": 3.11, "X": -1.49}, "gap_at_Γ_eV": {"r²SCAN+rVV10": 4.34, "PBE0-D3(BJ)": 6.04}}, "before the top": {"distances_Å": {"M–X": 1.88, "M–Y": 3.24, "Y–H": 0.96, "X–H": 3.78}, "Bader_charges": {"M": 3.11, "X": -1.5, "Y": -0.8, "H": 0.75}, "Y's_neighbours_Å": "H 0.96", "gap_at_Γ_eV": {"r²SCAN+rVV10": 4.27, "PBE0-D3(BJ)": 5.96}}, "top": {"distances_Å": {"M–X": 2.15, "M–Y": 2.05, "Y–H": 1.24, "X–H": 1.27}, "Bader_charges": {"M": 3.12, "X": -1.36, "Y": -0.79, "H": 0.46}, "gap_at_Γ_eV": {"r²SCAN+rVV10": 4.2, "PBE0-D3(BJ)": 5.9}}, "products": {"distances_Å": {"M–X": 2.87, "M–Y": 1.61, "Y–H": 2.02, "X–H": 1.08}, "Bader_charges": {"M": 3.22, "X": -0.75, "Y": -0.87, "H": 0.02}, "Y's_neighbours_Å": "Si 1.61", "gap_at_Γ_eV": {"r²SCAN+rVV10": 4.33, "PBE0-D3(BJ)": 6.05}}, "atoms_about_M_at_the_top_Å": "Si(M) 0.00 0.00 0.00; O 1.48 -0.62 0.02; O 0.14 1.43 0.72; N -1.21 -0.76 1.11; H(H) -0.09 0.00 -1.87; F(Y) 0.46 1.09 -1.67; C(X) -0.84 -1.01 -1.70; H -1.12 -1.71 -0.91; H -1.78 -0.59 -2.06; Si -2.73 0.05 1.19; Si -0.08 -2.19 -2.94; O 0.19 -3.57 -2.12; O 1.36 -1.70 -3.58; H -0.82 2.68 -3.48; O -0.17 0.08 -4.51; O -1.15 -2.50 -4.15", "rates": {"25 °C": {"log10_prefactor_per_s": 14.1, "log10_rate_once_there_per_s": -18.0, "log10_rate_at_1_bar_per_s": -18.6, "its_range_over_the_methods": [-22.0, -18.6], "free_energy_of_reaction_eV": 0.11}, "400 °C": {"log10_prefactor_per_s": 13.1, "log10_rate_once_there_per_s": -1.1, "log10_rate_at_1_bar_per_s": -5.1, "its_range_over_the_methods": [-6.6, -5.1], "free_energy_of_reaction_eV": 0.7}, "900 °C": {"log10_prefactor_per_s": 12.8, "log10_rate_once_there_per_s": 4.7, "log10_rate_at_1_bar_per_s": -0.4, "its_range_over_the_methods": [-1.3, -0.4], "free_energy_of_reaction_eV": 1.47}}}}, {"cell": 3, "atoms_M_and_X": [6, 105], "chosen_for": "being typical", "outcome": "The path has one saddle.", "over_the_free_gas_and_the_bare_film_eV": {"before the top": {"r²SCAN+rVV10": 0.51, "r²SCAN": 0.69, "rev-vdW-DF2": 0.62, "PBE0-D3(BJ)": 0.64}, "top": {"r²SCAN+rVV10": 1.52, "r²SCAN": 1.71, "rev-vdW-DF2": 1.51, "PBE0-D3(BJ)": 1.77}, "products": {"r²SCAN+rVV10": -0.78, "r²SCAN": -0.61, "rev-vdW-DF2": -0.64, "PBE0-D3(BJ)": -0.56}}, "barrier_eV": {"r²SCAN+rVV10": 1.01, "r²SCAN": 1.02, "rev-vdW-DF2": 0.89, "PBE0-D3(BJ)": 1.12}, "r²SCAN+rVV10": {"zero-point_energies_to_add_eV": {"before the top": 0.11, "top": -0.04, "products": 0.13}, "top's_imaginary_wavenumber_with_the_rest_of_the_film_held_per_cm": 655, "bare_film": {"M's_neighbours_Å": "O 1.68, C 1.84, C 1.89, C 1.95", "X's_neighbours_Å": "H 1.09, H 1.10, Si 1.84, Si 1.86", "angles_at_X_from_M_degrees": [105, 109, 114], "distances_Å": {"M–X": 1.84}, "Bader_charges": {"M": 2.88, "X": -1.48}, "gap_at_Γ_eV": {"r²SCAN+rVV10": 4.68, "PBE0-D3(BJ)": 6.46}}, "before the top": {"distances_Å": {"M–X": 1.86, "M–Y": 2.65, "Y–H": 0.97, "X–H": 2.64}, "Bader_charges": {"M": 2.87, "X": -1.48, "Y": -0.81, "H": 0.74}, "Y's_neighbours_Å": "H 0.97", "gap_at_Γ_eV": {"r²SCAN+rVV10": 4.75, "PBE0-D3(BJ)": 6.53}}, "top": {"distances_Å": {"M–X": 2.09, "M–Y": 1.98, "Y–H": 1.23, "X–H": 1.27}, "Bader_charges": {"M": 2.88, "X": -1.42, "Y": -0.8, "H": 0.48}, "gap_at_Γ_eV": {"r²SCAN+rVV10": 4.69, "PBE0-D3(BJ)": 6.47}}, "products": {"distances_Å": {"M–X": 3.29, "M–Y": 1.61, "Y–H": 2.29, "X–H": 1.09}, "Bader_charges": {"M": 2.98, "X": -0.69, "Y": -0.87, "H": 0.01}, "Y's_neighbours_Å": "Si 1.61", "gap_at_Γ_eV": {"r²SCAN+rVV10": 4.71, "PBE0-D3(BJ)": 6.47}}, "atoms_about_M_at_the_top_Å": "Si(M) 0.00 0.00 0.00; O -0.29 1.13 -1.20; C -1.69 -0.72 0.39; H(H) 0.83 -1.60 -0.55; F(Y) 0.17 -1.24 -1.54; C 0.49 1.22 1.55; C(X) 1.53 -1.34 0.48; H 1.24 -1.57 1.51; H 1.81 -2.35 0.08; Si 3.08 -0.32 0.26; O -2.33 -0.71 -2.39; O -0.93 -3.67 0.02; H 0.63 -1.10 -3.73; O 3.57 -0.02 1.81; O 3.79 -1.09 -1.02; C -0.08 -1.85 -4.09; Si 0.30 -3.56 -3.41", "rates": {"25 °C": {"log10_prefactor_per_s": 15.3, "log10_rate_once_there_per_s": -1.9, "log10_rate_at_1_bar_per_s": -19.5, "its_range_over_the_methods": [-23.6, -19.3], "free_energy_of_reaction_eV": -0.24}, "400 °C": {"log10_prefactor_per_s": 14.1, "log10_rate_once_there_per_s": 6.5, "log10_rate_at_1_bar_per_s": -5.7, "its_range_over_the_methods": [-7.5, -5.6], "free_energy_of_reaction_eV": 0.32}, "900 °C": {"log10_prefactor_per_s": 13.8, "log10_rate_once_there_per_s": 9.4, "log10_rate_at_1_bar_per_s": -0.8, "its_range_over_the_methods": [-1.9, -0.8], "free_energy_of_reaction_eV": 1.06}}}}, {"cell": 3, "atoms_M_and_X": [13, 97], "chosen_for": "a low top", "outcome": "The path has 2 saddles. On the way H rests on another atom than X. The barrier counts from another minimum of the molecule's, which lies 0.14 eV under the path's start.", "over_the_free_gas_and_the_bare_film_eV": {"before the top": {"r²SCAN+rVV10": -0.53, "r²SCAN": -0.4, "rev-vdW-DF2": -0.51, "PBE0-D3(BJ)": -0.49}, "top": {"r²SCAN+rVV10": 0.82, "r²SCAN": 1.01, "rev-vdW-DF2": 0.91, "PBE0-D3(BJ)": 1.0}, "products": {"r²SCAN+rVV10": -1.39, "r²SCAN": -1.21, "rev-vdW-DF2": -1.15, "PBE0-D3(BJ)": -1.1}}, "barrier_eV": {"r²SCAN+rVV10": 1.34, "r²SCAN": 1.41, "rev-vdW-DF2": 1.42, "PBE0-D3(BJ)": 1.49}, "r²SCAN+rVV10": {"zero-point_energies_to_add_eV": {"before the top": 0.07, "top": 0.07, "products": 0.13}, "top's_imaginary_wavenumber_with_the_rest_of_the_film_held_per_cm": 125, "each_step's_start,_saddle_and_end_over_the_path's_start,_at_the_search's_settings,_eV": [[0.0, 1.03, 0.7], [0.68, 1.19, -1.01]], "bare_film": {"M's_neighbours_Å": "O 1.59, O 1.62, N 1.78, C 1.84", "X's_neighbours_Å": "Si 1.79, Si 1.84, Si 1.87, Si 1.87", "angles_at_X_from_M_degrees": [96, 103, 119], "distances_Å": {"M–X": 1.84}, "Bader_charges": {"M": 3.12, "X": -2.84}, "gap_at_Γ_eV": {"r²SCAN+rVV10": 4.68, "PBE0-D3(BJ)": 6.46}}, "before the top": {"distances_Å": {"M–X": 1.84, "M–Y": 6.29, "Y–H": 0.95, "X–H": 7.18}, "Bader_charges": {"M": 3.12, "X": -2.84, "Y": -0.79, "H": 0.76}, "Y's_neighbours_Å": "H 0.95", "gap_at_Γ_eV": {"r²SCAN+rVV10": 4.69, "PBE0-D3(BJ)": 6.48}}, "top": {"distances_Å": {"M–X": 2.89, "M–Y": 1.58, "Y–H": 3.29, "X–H": 2.03}, "Bader_charges": {"M": 3.2, "X": -2.73, "Y": -0.85, "H": 0.66}, "other_bonds_changed": {"made": {"O–H(H)": 1}}, "gap_at_Γ_eV": {"r²SCAN+rVV10": 3.32, "PBE0-D3(BJ)": 4.95}}, "products": {"distances_Å": {"M–X": 3.16, "M–Y": 1.58, "Y–H": 3.75, "X–H": 1.08}, "Bader_charges": {"M": 3.22, "X": -2.15, "Y": -0.86, "H": 0.03}, "Y's_neighbours_Å": "Si 1.58", "gap_at_Γ_eV": {"r²SCAN+rVV10": 4.63, "PBE0-D3(BJ)": 6.38}}, "atoms_about_M_at_the_top_Å": "Si(M) 0.00 0.00 0.00; O -1.21 -1.00 0.16; F(Y) -0.44 1.51 -0.15; N 1.08 -0.09 1.31; O 0.50 -0.17 -1.65; H(H) 0.60 -1.16 -1.75; Si -1.45 -1.81 1.55; Si 2.54 0.72 0.92; C(X) 1.00 -2.68 -0.46; Si 1.51 -1.63 2.01; Si 2.02 0.55 -2.18; C 3.02 -0.01 -0.75; O -3.10 0.58 0.32; Si 2.68 -2.06 -0.42; O -1.34 -2.43 -1.97; C 0.03 -2.70 2.16; H -0.52 3.42 0.79; Si 0.05 -3.24 -1.82; O 2.87 -2.17 1.22; Si 0.65 -3.90 0.82; Si -1.96 -1.60 -3.19; O 1.00 -2.60 -2.98; C -0.53 3.62 1.86; O 2.46 -0.12 -3.56; O -0.92 -0.96 -4.26; O 3.79 -2.99 -1.15; N 2.02 -5.06 0.82", "rates": {"25 °C": {"log10_prefactor_per_s": 11.7, "log10_rate_once_there_per_s": -11.0, "log10_rate_at_1_bar_per_s": -11.1, "its_range_over_the_methods": [-13.5, -11.1], "free_energy_of_reaction_eV": -0.83}, "400 °C": {"log10_prefactor_per_s": 11.6, "log10_rate_once_there_per_s": 1.5, "log10_rate_at_1_bar_per_s": -1.2, "its_range_over_the_methods": [-2.6, -1.2], "free_energy_of_reaction_eV": -0.24}, "900 °C": {"log10_prefactor_per_s": 11.5, "log10_rate_once_there_per_s": 5.7, "log10_rate_at_1_bar_per_s": 1.7, "its_range_over_the_methods": [0.8, 1.7], "free_energy_of_reaction_eV": 0.54}}}, "doubts": ["Some of these results are doubtful; see the notes after them."], "notes_on_the_results": {"doubts": ["The path's stretches weren't all joined by saddles' own descents, so it may have a further hump."]}}, {"cell": 3, "atoms_M_and_X": [14, 105], "chosen_for": "being typical", "outcome": "The path has one saddle. The barrier counts from another minimum of the molecule's, which lies 0.19 eV under the path's start. The products' lowest form is 0.09 eV under the path's own end.", "over_the_free_gas_and_the_bare_film_eV": {"before the top": {"r²SCAN+rVV10": -0.41, "r²SCAN": -0.24, "rev-vdW-DF2": -0.27, "PBE0-D3(BJ)": -0.28}, "top": {"r²SCAN+rVV10": 1.3, "r²SCAN": 1.47, "rev-vdW-DF2": 1.37, "PBE0-D3(BJ)": 1.51}, "products": {"r²SCAN+rVV10": -0.74, "r²SCAN": -0.56, "rev-vdW-DF2": -0.56, "PBE0-D3(BJ)": -0.51}}, "barrier_eV": {"r²SCAN+rVV10": 1.71, "r²SCAN": 1.71, "rev-vdW-DF2": 1.64, "PBE0-D3(BJ)": 1.79}, "r²SCAN+rVV10": {"zero-point_energies_to_add_eV": {"before the top": 0.09, "top": -0.02, "products": 0.14}, "top's_imaginary_wavenumber_with_the_rest_of_the_film_held_per_cm": 651, "bare_film": {"M's_neighbours_Å": "O 1.65, O 1.66, N 1.71, C 1.86", "X's_neighbours_Å": "H 1.09, H 1.10, Si 1.84, Si 1.86", "angles_at_X_from_M_degrees": [109, 110, 112], "distances_Å": {"M–X": 1.86}, "Bader_charges": {"M": 3.12, "X": -1.48}, "gap_at_Γ_eV": {"r²SCAN+rVV10": 4.68, "PBE0-D3(BJ)": 6.46}}, "before the top": {"distances_Å": {"M–X": 1.85, "M–Y": 3.16, "Y–H": 0.96, "X–H": 3.3}, "Bader_charges": {"M": 3.12, "X": -1.48, "Y": -0.81, "H": 0.75}, "Y's_neighbours_Å": "H 0.96", "gap_at_Γ_eV": {"r²SCAN+rVV10": 4.69, "PBE0-D3(BJ)": 6.47}}, "top": {"distances_Å": {"M–X": 2.07, "M–Y": 1.93, "Y–H": 1.21, "X–H": 1.3}, "Bader_charges": {"M": 3.16, "X": -1.4, "Y": -0.79, "H": 0.49}, "gap_at_Γ_eV": {"r²SCAN+rVV10": 4.69, "PBE0-D3(BJ)": 6.46}}, "products": {"distances_Å": {"M–X": 3.16, "M–Y": 1.62, "Y–H": 2.11, "X–H": 1.08}, "Bader_charges": {"M": 3.22, "X": -0.73, "Y": -0.87, "H": 0.09}, "Y's_neighbours_Å": "Si 1.62", "gap_at_Γ_eV": {"r²SCAN+rVV10": 4.71, "PBE0-D3(BJ)": 6.49}}, "atoms_about_M_at_the_top_Å": "Si(M) 0.00 0.00 0.00; O 0.81 -0.55 -1.33; O 0.32 0.40 1.58; N -0.22 1.70 -0.32; H(H) -1.15 -1.44 0.03; F(Y) -0.16 -1.83 0.59; C(X) -1.87 -0.60 -0.65; H -1.58 -0.45 -1.69; H -0.15 2.10 -1.25; O 2.18 -1.25 1.44; H -2.42 -1.56 -0.68; Si -0.92 2.69 0.93; Si -3.11 0.65 -0.11; O 2.20 -2.63 -0.79; O -3.42 1.60 -1.44; O 0.87 -3.19 2.67; H -2.49 -0.60 -3.48", "rates": {"25 °C": {"log10_prefactor_per_s": 14.2, "log10_rate_once_there_per_s": -14.7, "log10_rate_at_1_bar_per_s": -15.9, "its_range_over_the_methods": [-19.4, -15.9], "free_energy_of_reaction_eV": -0.19}, "400 °C": {"log10_prefactor_per_s": 13.3, "log10_rate_once_there_per_s": 0.5, "log10_rate_at_1_bar_per_s": -4.1, "its_range_over_the_methods": [-5.6, -4.1], "free_energy_of_reaction_eV": 0.39}, "900 °C": {"log10_prefactor_per_s": 13.0, "log10_rate_once_there_per_s": 5.6, "log10_rate_at_1_bar_per_s": 0.1, "its_range_over_the_methods": [-0.8, 0.1], "free_energy_of_reaction_eV": 1.14}}}}, {"cell": 3, "atoms_M_and_X": [27, 108], "chosen_for": "a low top", "outcome": "The path has one saddle. The barrier counts from another minimum of the molecule's, which lies 0.25 eV under the path's start. That minimum was found close by in another search, which may not be among these runs.", "over_the_free_gas_and_the_bare_film_eV": {"before the top": {"r²SCAN+rVV10": -0.78, "r²SCAN": -0.63, "rev-vdW-DF2": -0.72, "PBE0-D3(BJ)": -0.7}, "top": {"r²SCAN+rVV10": 0.51, "r²SCAN": 0.66, "rev-vdW-DF2": 0.72, "PBE0-D3(BJ)": 0.63}, "products": {"r²SCAN+rVV10": -3.47, "r²SCAN": -3.35, "rev-vdW-DF2": -2.85, "PBE0-D3(BJ)": -3.49}}, "barrier_eV": {"r²SCAN+rVV10": 1.29, "r²SCAN": 1.29, "rev-vdW-DF2": 1.44, "PBE0-D3(BJ)": 1.33}, "r²SCAN+rVV10": {"zero-point_energies_to_add_eV": {"before the top": 0.07, "top": -0.04, "products": 0.13}, "top's_imaginary_wavenumber_with_the_rest_of_the_film_held_per_cm": 627, "bare_film": {"M's_neighbours_Å": "O 1.65, O 1.68, N 1.76, C 1.98", "X's_neighbours_Å": "H 1.10, H 1.11, Si 1.98, Si 1.98", "angles_at_X_from_M_degrees": [97, 109, 140], "distances_Å": {"M–X": 1.98}, "Bader_charges": {"M": 3.04, "X": -1.33}, "gap_at_Γ_eV": {"r²SCAN+rVV10": 4.68, "PBE0-D3(BJ)": 6.46}}, "before the top": {"distances_Å": {"M–X": 1.98, "M–Y": 5.57, "Y–H": 0.98, "X–H": 6.63}, "Bader_charges": {"M": 3.04, "X": -1.34, "Y": -0.8, "H": 0.74}, "Y's_neighbours_Å": "H 0.98", "gap_at_Γ_eV": {"r²SCAN+rVV10": 4.75, "PBE0-D3(BJ)": 6.53}}, "top": {"distances_Å": {"M–X": 2.29, "M–Y": 2.02, "Y–H": 1.07, "X–H": 1.58}, "Bader_charges": {"M": 3.05, "X": -1.27, "Y": -0.82, "H": 0.64}, "gap_at_Γ_eV": {"r²SCAN+rVV10": 4.7, "PBE0-D3(BJ)": 6.46}}, "products": {"distances_Å": {"M–X": 3.53, "M–Y": 1.59, "Y–H": 2.23, "X–H": 1.09}, "Bader_charges": {"M": 3.24, "X": -0.78, "Y": -0.85, "H": 0.06}, "Y's_neighbours_Å": "Si 1.59", "gap_at_Γ_eV": {"r²SCAN+rVV10": 4.78, "PBE0-D3(BJ)": 6.57}}, "atoms_about_M_at_the_top_Å": "Si(M) 0.00 0.00 0.00; O -0.31 -1.39 -0.83; O 1.44 -0.20 0.79; N 0.42 1.25 -1.13; H(H) -1.72 0.76 0.70; F(Y) -1.94 0.48 -0.30; C(X) -0.96 0.42 2.04; H -0.01 0.09 2.50; H -1.64 -0.43 2.23; Si 1.69 2.36 -0.71; H -2.03 -0.18 -3.09; Si -1.41 1.76 3.36; O -3.37 2.04 1.06; O -0.51 3.10 3.10; Si -4.56 1.17 0.37; N -4.67 0.32 -1.08; H -4.39 0.81 -1.93; O -1.25 1.02 4.84", "rates": {"25 °C": {"log10_prefactor_per_s": 14.1, "log10_rate_once_there_per_s": -7.7, "log10_rate_at_1_bar_per_s": -7.7, "its_range_over_the_methods": [-10.2, -7.6], "free_energy_of_reaction_eV": -2.94}, "400 °C": {"log10_prefactor_per_s": 13.3, "log10_rate_once_there_per_s": 3.6, "log10_rate_at_1_bar_per_s": 2.3, "its_range_over_the_methods": [0.7, 2.3], "free_energy_of_reaction_eV": -2.4}, "900 °C": {"log10_prefactor_per_s": 13.1, "log10_rate_once_there_per_s": 7.5, "log10_rate_at_1_bar_per_s": 3.9, "its_range_over_the_methods": [3.0, 3.9], "free_energy_of_reaction_eV": -1.69}}}}, {"cell": 3, "atoms_M_and_X": [36, 108], "chosen_for": "low products", "outcome": "The path has one saddle. The barrier counts from another minimum of the molecule's, which lies 1.09 eV under the path's start.", "over_the_free_gas_and_the_bare_film_eV": {"before the top": {"r²SCAN+rVV10": -0.53, "r²SCAN": -0.4, "rev-vdW-DF2": -0.51, "PBE0-D3(BJ)": -0.48}, "top": {"r²SCAN+rVV10": 0.77, "r²SCAN": 0.93, "rev-vdW-DF2": 0.98, "PBE0-D3(BJ)": 0.92}, "products": {"r²SCAN+rVV10": -3.55, "r²SCAN": -3.43, "rev-vdW-DF2": -2.94, "PBE0-D3(BJ)": -3.56}}, "barrier_eV": {"r²SCAN+rVV10": 1.29, "r²SCAN": 1.33, "rev-vdW-DF2": 1.48, "PBE0-D3(BJ)": 1.41}, "r²SCAN+rVV10": {"zero-point_energies_to_add_eV": {"before the top": 0.07, "top": -0.02, "products": 0.13}, "top's_imaginary_wavenumber_with_the_rest_of_the_film_held_per_cm": 243, "bare_film": {"M's_neighbours_Å": "O 1.64, O 1.66, O 1.67, C 1.98", "X's_neighbours_Å": "H 1.10, H 1.11, Si 1.98, Si 1.98", "angles_at_X_from_M_degrees": [101, 102, 140], "distances_Å": {"M–X": 1.98}, "Bader_charges": {"M": 3.09, "X": -1.33}, "gap_at_Γ_eV": {"r²SCAN+rVV10": 4.68, "PBE0-D3(BJ)": 6.46}}, "before the top": {"distances_Å": {"M–X": 1.98, "M–Y": 4.94, "Y–H": 0.95, "X–H": 4.2}, "Bader_charges": {"M": 3.09, "X": -1.35, "Y": -0.79, "H": 0.75}, "Y's_neighbours_Å": "H 0.95", "gap_at_Γ_eV": {"r²SCAN+rVV10": 4.69, "PBE0-D3(BJ)": 6.48}}, "top": {"distances_Å": {"M–X": 2.17, "M–Y": 2.17, "Y–H": 1.07, "X–H": 1.46}, "Bader_charges": {"M": 3.09, "X": -1.38, "Y": -0.8, "H": 0.6}, "gap_at_Γ_eV": {"r²SCAN+rVV10": 4.54, "PBE0-D3(BJ)": 6.31}}, "products": {"distances_Å": {"M–X": 4.32, "M–Y": 1.58, "Y–H": 2.1, "X–H": 1.09}, "Bader_charges": {"M": 3.27, "X": -0.8, "Y": -0.85, "H": 0.11}, "Y's_neighbours_Å": "Si 1.58", "gap_at_Γ_eV": {"r²SCAN+rVV10": 4.78, "PBE0-D3(BJ)": 6.56}}, "atoms_about_M_at_the_top_Å": "Si(M) 0.00 0.00 0.00; O -1.57 0.47 0.00; O 0.52 1.56 -0.14; O 0.14 -0.86 1.40; H(H) 1.44 -0.79 -1.18; F(Y) 2.09 -0.35 -0.46; C(X) 0.18 -1.27 -1.75; H -0.64 -0.79 -2.28; H -0.19 -2.22 -1.33; O 2.26 1.53 1.68; O -2.13 0.37 -2.42; N 3.43 -0.91 1.70; Si 1.35 -1.80 -3.26; O 2.78 -2.08 -2.51; N 4.73 -0.77 -0.79", "rates": {"25 °C": {"log10_prefactor_per_s": 13.5, "log10_rate_once_there_per_s": -8.4, "log10_rate_at_1_bar_per_s": -8.4, "its_range_over_the_methods": [-11.6, -8.4], "free_energy_of_reaction_eV": -3.03}, "400 °C": {"log10_prefactor_per_s": 12.6, "log10_rate_once_there_per_s": 2.9, "log10_rate_at_1_bar_per_s": 0.2, "its_range_over_the_methods": [-1.4, 0.2], "free_energy_of_reaction_eV": -2.5}, "900 °C": {"log10_prefactor_per_s": 12.3, "log10_rate_once_there_per_s": 6.8, "log10_rate_at_1_bar_per_s": 2.7, "its_range_over_the_methods": [1.8, 2.7], "free_energy_of_reaction_eV": -1.81}}}}], "run_times": ["r²SCAN+rVV10 relaxation of the film alone, in VASP, 3 runs (122 atoms): 182 to 243 s each on 16 vCPUs (AMD EPYC, Intel Xeon).", "a search for the reaction's paths with the learned potential PET-MAD and D3(BJ), 3 runs (124 atoms): 4,762 to 7,366 s each on 8 vCPUs (AMD EPYC, Intel Xeon).", "r²SCAN+rVV10 search for the saddle and its two sides, in VASP, with the learned potential PET-MAD choosing the steps, 6 runs (124 atoms): 1,894 to 4,567 s each on 16 vCPUs (AMD EPYC).", "r²SCAN+rVV10 relaxation of the products, in VASP, with the learned potential PET-MAD choosing the steps, 6 runs (124 atoms): 164 to 378 s each on 16 vCPUs (AMD EPYC, Intel Xeon).", "r²SCAN+rVV10 relaxation of the film once the gas is taken out, in VASP, with the learned potential PET-MAD choosing the steps, 6 runs (122 atoms): 244 to 473 s each on 16 vCPUs (AMD EPYC, Intel Xeon).", "a search for the molecule's other poses with the learned potential PET-MAD and D3(BJ), 6 runs (124 atoms): 80 to 120 s each on 4 vCPUs (AMD EPYC).", "single points in r²SCAN+rVV10, then rev-vdW-DF2, then r²SCAN, then PBE0-D3(BJ), in VASP, 21 runs (2 to 124 atoms): 238 to 2,187 s each on 16 vCPUs (AMD EPYC, Intel Xeon).", "r²SCAN+rVV10 vibrations of the reacting atoms, by finite differences, in VASP, 24 runs (122 to 124 atoms): 656 to 2,966 s each on 16 vCPUs (AMD EPYC, Intel Xeon).", "r²SCAN+rVV10 single points with no spin, opposed spins and as a triplet, in VASP, 12 runs (124 atoms): 477 to 1,199 s each on 16 vCPUs (AMD EPYC, Intel Xeon).", "r²SCAN+rVV10 relaxation of the intact molecule, in VASP, with the learned potential PET-MAD choosing the steps (124 atoms): 149 s on 16 vCPUs (AMD EPYC).", "r²SCAN+rVV10 relaxation and vibrations of the free gas, in VASP (2 atoms): 341 s on 16 vCPUs (Intel Xeon)."]}